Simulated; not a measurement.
{"formula": "MgMnAu6", "space_group": "C2/m", "property": "electric field gradients and quadrupole couplings", "method": {"name": "r²SCAN", "program": "dft", "known_error": "These runs use the DFT code's usual PAW data, as the ground state did."}, "notes": ["The gradients are for atoms at rest. Vzz is the tensor's principal value of largest size. A coupling is the size of eQVzz/h, for the isotope's tabulated quadrupole moment Q (Stone, IAEA, INDC(NDS)-0833, 2021). A site's number counts its element's sites in the structure's order.", "Spin–orbit coupling is left out, which can move the gradients at and beside Au. In our tests it moved some heavy elements' by next to nothing, and Bi's in Bi₂Se₃ by over half.", "The gradients are those of the magnetic state, whose order, uneven filling of the orbitals or slight distortion can give a site a gradient or an asymmetry that the structure's symmetry forbids. Where it makes a site's atoms differ, the largest is given. An NQR line leaves out the hyperfine field of that order, which would split it.", "The remaining notes are on the crystal's structure and ground state.", "r²SCAN can give a metal moments that are too large, or that the real one lacks, and can choose the wrong order."], "caution": "Some of these results are doubtful; see the notes after them.", "values": {"sites": {"Mg": {"Vzz_1e21_V_per_m2": -0.11, "asymmetry": 0.83, "isotope": "25Mg", "quadrupole_coupling_size_MHz": 0.528, "highest_NQR_line_MHz": 0.144}, "Mn": {"Vzz_1e21_V_per_m2": null}, "Au1": {"Vzz_1e21_V_per_m2": 3.6, "asymmetry": 0.26, "Vzz_axis": "at 85° to its shortest bond (to Au)", "isotope": "197Au", "quadrupole_coupling_size_MHz": 47.6, "highest_NQR_line_MHz": 24.1}, "Au2": {"Vzz_1e21_V_per_m2": 3.15, "asymmetry": 0.03, "Vzz_axis": "at 80° to its shortest bond (to Au)", "isotope": "197Au", "quadrupole_coupling_size_MHz": 41.7, "highest_NQR_line_MHz": 20.8}, "Au3": {"Vzz_1e21_V_per_m2": -10.5, "asymmetry": 0.05, "Vzz_axis": "at 90° to its shortest bond (to Mn)", "isotope": "197Au", "quadrupole_coupling_size_MHz": 139, "highest_NQR_line_MHz": 69.6}}}, "structure": {"cell": {"a": 9.204, "b": 4.069, "c": 8.168, "beta": 116.36}, "sites": [["Mg", "2a", 0, 0, 0], ["Mn", "2c", 0, 0, 0.5], ["Au", "4i", 0.2501, 0, 0.8734], ["Au", "4i", 0.2509, 0, 0.377], ["Au", "4i", 0.4985, 0, 0.2503]], "relaxed_in": "r²SCAN", "starting_structure": "a calculated one from the Alexandria database"}, "ground_state": {"method": "r²SCAN", "program": "dft", "energy_above_hull_meV_per_atom": 12, "magnetic_order": "antiferromagnetic"}, "notes_on_the_results": {"notes": ["In 10²¹ V/m², Vzz comes out as −0.33 (asymmetry 0.33) at Mn. That isn't given as a value, since it changes much with the k-points.", "At Au1, a coarser mesh of k-points changes the gradient by 10%.", "At Au2, a coarser mesh of k-points changes the gradient by 12%.", "By Löwdin's projections in the DFT code, Au1's d orbitals hold 9.78 electrons, and dxy + dx²−y² − (dxz + dyz)/2 − dz² is −0.01, with z along the axis of Vzz; Au2's d orbitals hold 9.75 electrons, and dxy + dx²−y² − (dxz + dyz)/2 − dz² is −0.01, with z along the axis of Vzz; Au3's d orbitals hold 9.78 electrons, and dxy + dx²−y² − (dxz + dyz)/2 − dz² is 0.00, with z along the axis of Vzz. These counts move charge from anions to cations, so they compare only between sites with like neighbours, and to about 0.03 electron. A positive imbalance makes Vzz more positive, but uneven p orbitals, which aren't counted, often outweigh it.", "The gradient at Au1, Au2 and Au3 is less sure than the known error says. Those of linear gold(I) were 11 to 38% too small, and those of square-planar gold(III) up to 1.9 mm/s off, most of all where the measured one is near zero.", "At Mg, a coarser mesh of k-points may change the gradient by up to a quarter, or by 0.04 × 10²¹ V/m² where it is small.", "Where the asymmetry is near 1, Vzz's sign and axis say little."]}, "run_times": {"this_property": ["r²SCAN single point with electric field gradients (16 atoms, 768 k-points, spin-polarised): 79 s on 16 vCPUs (Intel Xeon).", "r²SCAN single point with electric field gradients on a coarser k-mesh as a check (16 atoms, 400 k-points, spin-polarised): 43 s on 16 vCPUs (Intel Xeon).", "r²SCAN single point (16 atoms, 384 k-points, spin-polarised): 69 s on 16 vCPUs (AMD EPYC).", "Together these used 51 vCPU-minutes."]}}